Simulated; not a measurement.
{"formula": "TaNbRh2Sn2", "space_group": "Pm", "property": "spin–orbit splittings at the band edges", "method": {"name": "r²SCAN with spin–orbit coupling", "program": "dft", "known_error": "In our tests on 11 semiconductors with no atom heavier than tellurium, r²SCAN's split-off energies were typically 5% under the measured ones (in Carrier and Wei, arXiv:cond-mat/0403409), while its gaps are usually too narrow, and its spin splittings have had only one test against measurement (Sakano et al., arXiv:1205.3005)."}, "notes": ["The bands, and so the gap, were made self-consistent with spin–orbit coupling, with no atom moved.", "Coordinates of k are in the reciprocal axes of the conventional cell.", "The remaining notes are on the crystal's structure and ground state.", "In an intermetallic compound, boride, carbide or silicide of a transition metal, the gap in r²SCAN can be too wide as well as too narrow."], "structure": {"cell": {"a": 8.712, "b": 4.356, "c": 13.07, "beta": 109.47}, "sites": [["Ta", "1a", 0, 0, 0], ["Ta", "1a", 0.2499, 0, 0.4999], ["Ta", "1a", 0.5001, 0, 0.0001], ["Ta", "1b", 0.125, 0.5, 0.7499], ["Nb", "1a", 0.7501, 0, 0.5002], ["Nb", "1b", 0.375, 0.5, 0.2501], ["Nb", "1b", 0.6252, 0.5, 0.7502], ["Nb", "1b", 0.8751, 0.5, 0.25], ["Rh", "1a", 0.1876, 0, 0.875], ["Rh", "1a", 0.4368, 0, 0.3755], ["Rh", "1a", 0.6879, 0, 0.8758], ["Rh", "1a", 0.9386, 0, 0.3754], ["Rh", "1b", 0.0622, 0.5, 0.1242], ["Rh", "1b", 0.3115, 0.5, 0.6248], ["Rh", "1b", 0.562, 0.5, 0.1242], ["Rh", "1b", 0.8138, 0.5, 0.6256], ["Sn", "1a", 0.1249, 0, 0.2497], ["Sn", "1a", 0.3751, 0, 0.75], ["Sn", "1a", 0.625, 0, 0.25], ["Sn", "1a", 0.8752, 0, 0.7504], ["Sn", "1b", 0.2499, 0.5, 0.9997], ["Sn", "1b", 0.5002, 0.5, 0.5004], ["Sn", "1b", 0.75, 0.5, 1.0001], ["Sn", "1b", 1.0001, 0.5, 0.5001]], "relaxed_in": "r²SCAN", "starting_structure": "a calculated one from the Open Quantum Materials Database"}, "values": {"r²SCAN_gap_without_the_coupling_eV": 1.05, "r²SCAN_gap_with_the_coupling_eV": 1.05, "valence_top_at": "near k = (0.51, 0.24, −0.27)", "conduction_bottom_at": "zone-boundary point k = (0, 0.5, 0.5)", "valence_spin_splitting_meV": 6, "conduction_spin_splitting_meV": 0, "conduction_spin_splitting_coefficient_α_eV_Å": "under 0.05"}, "ground_state": {"method": "r²SCAN", "program": "dft", "energy_above_hull_meV_per_atom": 0, "magnetic_order": "none"}, "notes_on_the_results": {"notes": ["Without the coupling, neither edge is a threefold level that lies clear of the other bands, so no split-off energy is given.", "Spins at the valence edge: the band's two branches lie 6.1 meV apart. The edge is a valley away from the k-points at which time reversal makes them meet, so it has no linear coefficient.", "Spins at the conduction edge: the band's two branches lie within 1 meV of each other. Near the zone-boundary point k = (0, 0.5, 0.5) they have no splitting that is linear in k, or one with a coefficient under 0.05 eV Å. The fit gives about 0.011, which is too small to be resolved here."]}, "run_times": {"this_property": ["r²SCAN+SOC single point with band energies (24 atoms, 18 k-points, with a search for the band edges over many further k-points): 4.0 min on 16 vCPUs (AMD EPYC)."]}}